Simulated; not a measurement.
{"formula": "RbMnScS3", "space_group": "Cmcm", "property": "relaxed structure and formation energy", "method": {"name": "r²SCAN", "program": "dft", "known_error": "On compounds other than oxides and halides in our tests, it missed measured formation enthalpies by 0.06 eV per atom and volumes by 1.6% on average. Its competing phases and elements may have used any of our builds. Put on one zero, their energies agreed within 0.13 meV per atom in nine of ten, but about one magnetic run in fifty ended in another state."}, "notes": ["A learned potential took the relaxation's first steps, and DFT finished it. No distortion of lower symmetry was looked for, except any that an order of spins or orbitals brings, so the crystal may be unstable against one.", "The hull is built from a list of measured and predicted phases of these elements, in the same method. Most of those were relaxed by a learned potential and then loosely by DFT, which in a few left the potential's cell as it was.", "In our tests the cohesive energies of 22 transition metals missed by 0.4 eV per atom on average, and a compound carries its elements' errors in proportion.", "A label such as S1 counts that element's sites, in the structure's order.", "Our list of phases has no other structure of this formula, so none was compared.", "Its gap is called direct or indirect in the zone of the magnetic cell, which is twice as large as the crystal's primitive cell and folds its bands.", "r²SCAN can choose the wrong magnetic order, or give one to a crystal that really has none."], "caution": "Some of these results are doubtful; see the notes after them.", "structure": {"cell": {"a": 3.856, "b": 14.791, "c": 10.185}, "sites": [["Rb", "4c", 0, 0.2603, 0.25], ["Mn", "4c", 0, 0.5387, 0.25], ["Sc", "4a", 0, 0, 0], ["S", "4c", 0, 0.9456, 0.25], ["S", "8f", 0, 0.385, 0.5503]], "relaxed_in": "r²SCAN", "before_relaxation": {"source": "a calculated one from the Alexandria database", "space_group": "Cmcm", "cell": {"a": 3.893, "b": 14.936, "c": 10.191}, "sites": [["Rb", "4c", 0, 0.2597, 0.25], ["Mn", "4c", 0, 0.5384, 0.25], ["Sc", "4a", 0, 0, 0], ["S", "4c", 0, 0.9446, 0.25], ["S", "8f", 0, 0.3861, 0.5511]]}}, "values": {"formation_energy_eV_per_atom": -1.712, "energy_above_hull_meV_per_atom": 17, "cohesive_energy_eV_per_atom": 4.52, "band_gap_eV": 1.73, "gap_is_direct": false, "least_direct_gap_eV": 1.77, "density_g_per_cm3": 3.22, "volume_Å3_per_atom": 24.2, "magnetic_order": "antiferromagnetic", "kind_of_order_is_decided_in_this_method": true, "net_moment_μB_per_formula_unit": 0.0, "dimensions_of_bonding": 3, "is_polar": false, "nearest_neighbours_Å": {"Mn–S": 2.33, "Sc–S": 2.62, "Rb–S": 3.35}, "neighbours": {"Rb": "8 S (2 at 3.35, 4 at 3.53 and 2 at 3.57 Å)", "Mn": "4 S (2 at 2.33 and 2 at 2.37 Å) and 4 Sc at 3.24 Å [MnS₄ tetrahedron, angles 106 to 122°]", "Sc": "6 S (4 at 2.62 and 2 at 2.67 Å) and 4 Mn at 3.24 Å [ScS₆ octahedron, angles 85 to 95°]", "S1": "2 Mn at 2.37 Å (109° apart), 2 Sc at 2.67 Å and 2 Rb at 3.35 Å", "S2": "1 Mn at 2.33 Å, 2 Sc at 2.62 Å and 3 Rb (2 at 3.53 and 1 at 3.57 Å)"}, "shortest_distances_of_other_pairs_Å": {"Rb–Mn": 3.8, "Rb–Rb": 3.86, "Mn–Mn": 3.86, "Sc–Sc": 3.86}, "lowest_mixture_of_other_formulas": [{"formula": "Rb2Mn3S4", "space_group": "Ibam", "share_of_atoms": 0.5, "formation_energy_eV_per_atom": -1.313, "structure_is_from": "the Materials Project"}, {"formula": "RbSc3S5", "space_group": "Pnma", "share_of_atoms": 0.5, "formation_energy_eV_per_atom": -2.147, "structure_is_by_analogy": true}], "energy_above_that_mixture_meV_per_atom": 17}, "notes_on_the_results": {"notes": ["Through its 4 S, Mn shares edges with 4 Sc, and corners with 2 Mn (Mn–S–Mn 109°). Through its 6 S, Sc shares edges with 4 Mn and 2 Sc, and corners with 2 Sc (Sc–S–Sc 145°). That count leaves out Rb.", "The formation energy is relative to bcc Rb, antiferromagnetic δ-Mn (lower in r²SCAN than its usual form), hcp Sc (ferromagnetic in r²SCAN, unlike the real metal; the moments lower that metal by about 40 meV per Sc atom) and orthorhombic S₈.", "The relaxed crystal is itself among the listed phases, one from OQMD.", "Without a U, the gap in r²SCAN of a compound with moments on an open d shell can be several times too narrow."]}, "run_times": {"relaxation_and_ground_state": ["The learned potential PET-OMat, first guess at the structure, which DFT may not use (12 atoms): 5 s on 4 vCPUs (AMD EPYC).", "r²SCAN single point, 5 runs (12 atoms, spin-polarised): from 11 s (81 k-points, light settings) to 15 s (80 k-points, light settings) on 4 vCPUs (Intel Xeon), summing to 70 s.", "r²SCAN single point, 10 runs (spin-polarised): from 6 s (12 atoms, 144 k-points) to 27 s (24 atoms, 72 k-points) on 16 vCPUs, summing to 2.4 min.", "r²SCAN relaxation, 2 runs (spin-polarised): 13 s (12 atoms, 81 k-points, 6 steps) and 18 s (24 atoms, 16 k-points, 5 steps) on 16 vCPUs (Intel Xeon).", "r²SCAN single point with band energies, 3 runs (24 atoms, 72 k-points, spin-polarised): from 32 s (bands at 15 k-points) to 47 s (bands at 70 k-points) on 16 vCPUs (Intel Xeon), summing to 1.9 min.", "Together these used 83 vCPU-minutes."]}}